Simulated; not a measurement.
{"material": "Pbcn FeAl₃Si₂(001) on Imm2 Cu₂SnTe₃(010)", "family": "joints between two conductors", "design": {"substrate": "Cu2SnTe3", "film": "FeAl3Si2", "fit": 1}, "method": "One abrupt interface between two stoichiometric slabs in vacuum, at 0 K, with the film strained to the substrate. Indices are on the axes of each space group's standard setting. Each crystal was relaxed beforehand in r²SCAN+rVV10 in VASP. The learned potential PET-MAD ranked its faces and endings, and with D3 chose the arrangement, and but for magnetic metals and some other magnets set the film's thinning and inner displacements and each slab's far face, which DFT holds as they are. r²SCAN+rVV10 in our DFT code (PAW, 480 eV, dipole correction) relaxed up to 6 Å on each side of the interface, and the same atoms of each slab alone, for up to three pairs of endings. The values are those of the pair with the highest work of separation less the cost of its two cuts, which is the potential's less what the bare slabs gain in DFT.", "check_against_measurements": {"summary": "The works were compared with published values for 30 pairs. The 6 pairs of solid elements, whose values rest on estimated surface energies, were 0.27 J/m² off (root mean square), but the 24 of a metal on a carbide, nitride or boride, mostly measured as liquid drops and then raised by 28% (the median by which the solid metals' calculated surface energies exceed their liquids' measured surface tensions), were 1.3 J/m² too high on average, and their differences hardly beat predicting none (1.15 against 1.26 J/m²). The work functions of 41 faces, nearly all of elements, were 0.31 eV off, and 0.11 eV too low on average. Works between other compounds, and the distance, are unchecked. About a fifth of the library was added after this comparison: most of its magnets, ordered alloys and semimetals, every crystal of over 24 atoms, and those with Pr, Nd or a noble gas.", "properties": {"work of separation": {"bar": "missed, with an error in a change of 1.18 J/m², against a bar of 0.45 and 1.44 for predicting no change", "least_change_taken_as_resolved": "1.45 J/m²"}, "contact potential": {"bar": "missed, with an error in a change of 0.41 eV, against a bar of 0.30 and 0.82 for predicting no change", "least_change_taken_as_resolved": "0.45 eV"}}}, "warnings": ["Nothing tests how far the two crystals would react in time, or whether this interface could be grown. Other faces, endings or oxygen contents can give very different values."], "caution": "Some of these results are doubtful; see the notes after them.", "substrate": {"formula": "Cu2SnTe3", "space_group": "Imm2", "lattice_lengths_A": [4.349, 12.919, 6.039], "face": "(010)", "cells_in_the_ending": 1, "outer_planes_before_relaxing": "CuTe, SnTe at 2.3 Å", "on_the_relaxed_bare_face": "each element's outermost atom lies at a depth of 0.0 Å for Te, 0.7 Å for Cu and 2.4 Å for Sn", "bare_work_function_eV": 4.55}, "film": {"formula": "FeAl3Si2", "space_group": "Pbcn", "lattice_lengths_A": [6.012, 6.014, 9.382], "face": "(001)", "cells_in_the_ending": 1, "outer_planes_before_relaxing": "Al₂, Al₂Si₂ at 1.4 Å, Fe₂ at 2.3 Å", "on_the_relaxed_bare_face": "each element's outermost atom lies at a depth of 0.0 Å for Al, 1.6 Å for Si and 2.5 Å for Fe", "note": "The lattice lengths are the unstrained crystal's, and the bare levels the strained film's.", "bare_work_function_eV": 4.72}, "fit": "3 cells of FeAl₃Si₂(001) on 4 of Cu₂SnTe₃(010), with [010] along [001], in 105.1 Å² and 156 atoms; the film is strained by +0.4% and −3.5% in the plane and +0.9% along its normal", "values": {"work_of_separation_J_per_m2": 1.41, "shortest_distance_across_A": 2.36, "contact_potential_eV": 0.17}, "standard_errors": {"work_of_separation_J_per_m2": 0.04, "contact_potential_eV": 0.01, "shortest_distance_across_A": 0.01}, "definitions": {"work_of_separation_J_per_m2": "The energy to part the interface into two relaxed slabs, with the film still strained.", "shortest_distance_across_A": "The shortest distance between an atom of the substrate and one of the film.", "contact_potential_eV": "The film's work function less the substrate's, on the bare faces that join.", "standard_errors": "Rough allowances for tied endings, a field in a slab, charge in r²SCAN's bands or a semimetal's gap on the k-mesh. They aren't statistical, and leave out the method's own error."}, "search": ["the learned potential PET-MAD, with D3's dispersion, relaxed 48 placings of 3 pairs of endings, and has a work of separation of 1.42 J/m² for this one", "Cu₂SnTe₃ ends, before relaxing and in one cell of its face, in CuTe, SnTe at 2.3 Å", "FeAl₃Si₂ ends, before relaxing and in one cell of its face, in Al₂, Al₂Si₂ at 1.4 Å, Fe₂ at 2.3 Å"], "other_endings": ["in the same DFT with FeAl₃Si₂ ending in Al, Al₂Si₂ at 1.4 Å, Fe₂ at 2.3 Å (the cut goes through a plane of Al₂, and leaves it partly filled, with Al), which ranks 0.11 J/m² behind: contact potential +0.18 eV and work of separation 1.34 J/m², with a bare work function of 4.73 eV for FeAl₃Si₂ and Al–Cu nearest across (its joined cell's furthest atom, of Te, moved 1.61 Å; less sure, for a rearranged joined cell)", "in the same DFT with FeAl₃Si₂ ending in Al₂Si₂, Fe₂ at 1.1 Å, Al₂Si₂ at 2.0 Å, which ranks 0.53 J/m² behind: contact potential −0.32 eV and work of separation 0.88 J/m², with a bare work function of 4.23 eV for FeAl₃Si₂ and Si–Cu nearest across (its joined cell's furthest atom, of Te, moved 1.35 Å; less sure, for a rearranged joined cell)", "another pair of endings ties with the first, in this ranking or in the potential's alone, so its values could have come first"], "bonding": "shortest distance across 2.36 Å (Al–Cu, the film's atom first); contacts within 1.17 times their covalent radii and 0.7 Å of both atoms' shortest: Al–Cu 9.5 per nm² at 2.36–2.71 Å, Al–Te 7.6 per nm² at 2.58–2.81 Å", "structure": {"cell_A": [[0.0, 6.039, 0.0], [-17.397, 0.0, 0.0], [0.0, 0.0, 40.32]], "symbols": "Te Cu Sn Te Cu Te Te Cu Sn Te Cu Te Te Cu Sn Te Cu Te Te Cu Sn Te Cu Te Te Cu Sn Te Cu Te Te Cu Sn Te Cu Te Te Cu Sn Te Cu Te Te Cu Sn Te Cu Te Al Al Si Si Fe Fe Si Si Al Al Al Al Al Al Si Si Fe Fe Si Si Al Al Al Al Al Al Si Si Fe Fe Si Si Al Al Al Al Al Al Si Si Fe Fe Si Si Al Al Al Al Al Al Si Si Fe Fe Si Si Al Al Al Al Al Al Si Si Fe Fe Si Si Al Al Al Al Al Al Si Si Fe Fe Si Si Al Al Al Al Al Al Si Si Fe Fe Si Si Al Al Al Al Al Al Si Si Fe Fe Si Si Al Al Al Al", "substrate_atoms": 48, "positions_from_the_learned_potential_A": [[-10.88, 4.52, 7.27], [-13.06, 5.58, 7.98], [-10.88, 3.2, 9.68], [-8.71, 1.37, 9.72], [-8.7, 0.0, 11.91], [-10.87, 4.7, 12.03], [-8.71, 1.66, 13.86], [-10.83, 3.08, 14.02], [-13.05, 0.05, 15.94], [-10.89, 4.32, 16.29], [-11.18, 3.12, 19.01], [-13.23, 1.85, 18.13], [-6.53, 4.52, 7.27], [-8.71, 5.58, 7.98], [-6.53, 3.2, 9.68], [-4.36, 1.37, 9.72], [-4.35, 0.0, 11.91], [-6.52, 4.7, 12.03], [-4.38, 1.68, 13.84], [-6.55, 3.02, 13.99], [-8.65, 0.14, 16.22], [-6.44, 4.35, 16.3], [-7.2, 4.41, 18.92], [-8.71, 2.16, 18.35], [-2.19, 4.52, 7.27], [-4.36, 5.58, 7.98], [-2.18, 3.2, 9.68], [-0.01, 1.37, 9.72], [-17.4, 0.0, 11.91], [-2.17, 4.7, 12.03], [-0.1, 1.6, 13.93], [-2.21, 3.01, 13.96], [-4.35, 0.29, 16.29], [-2.26, 4.4, 16.22], [-1.5, 4.76, 18.85], [-4.28, 2.01, 18.81], [-15.23, 4.52, 7.27], [-0.01, 5.58, 7.98], [-15.23, 3.2, 9.68], [-13.06, 1.37, 9.72], [-13.05, 0.0, 11.91], [-15.22, 4.7, 12.03], [-13.01, 1.73, 13.77], [-15.3, 2.84, 13.78], [-0.09, 0.3, 16.5], [-15.34, 4.49, 15.78], [-15.24, 3.32, 17.96], [-0.12, 2.56, 18.8], [-8.24, 4.77, 33.05], [-9.38, 1.75, 33.04], [-6.46, 2.91, 32.76], [-5.36, 5.93, 32.77], [-4.49, 3.87, 31.96], [-7.32, 0.85, 31.97], [-9.28, 5.92, 31.07], [-8.33, 2.91, 31.07], [-5.21, 1.75, 30.88], [-6.6, 4.77, 30.88], [-4.47, 3.99, 29.63], [-7.36, 0.97, 29.63], [-9.47, 0.15, 28.35], [-8.14, 3.18, 28.36], [-5.41, 2.02, 28.17], [-6.4, 5.04, 28.17], [-4.46, 4.05, 27.27], [-7.36, 1.03, 27.27], [-8.31, 5.03, 26.37], [-9.3, 2.02, 26.37], [-6.57, 3.17, 26.18], [-5.24, 0.16, 26.18], [-7.4, 0.97, 24.91], [-4.43, 4.01, 24.94], [-8.07, 4.75, 23.63], [-9.59, 1.73, 23.71], [-6.34, 2.86, 23.48], [-5.51, 5.86, 23.48], [-4.42, 3.85, 22.61], [-7.37, 0.83, 22.52], [-9.44, 6.02, 21.88], [-8.21, 2.85, 21.88], [-5.33, 1.73, 21.39], [-6.33, 4.63, 21.31], [-3.67, 4.28, 20.15], [-7.72, 0.47, 20.13], [-14.03, 4.77, 33.05], [-15.18, 1.75, 33.04], [-12.26, 2.91, 32.76], [-11.16, 5.93, 32.77], [-10.29, 3.87, 31.96], [-13.12, 0.85, 31.97], [-15.08, 5.92, 31.07], [-14.13, 2.91, 31.07], [-11.01, 1.75, 30.88], [-12.4, 4.77, 30.88], [-10.27, 3.99, 29.63], [-13.16, 0.97, 29.63], [-15.27, 0.15, 28.35], [-13.94, 3.18, 28.36], [-11.21, 2.02, 28.17], [-12.2, 5.04, 28.17], [-10.26, 4.05, 27.27], [-13.16, 1.03, 27.27], [-14.11, 5.03, 26.37], [-15.1, 2.02, 26.37], [-12.37, 3.17, 26.18], [-11.04, 0.16, 26.18], [-13.19, 0.95, 24.91], [-10.24, 4.02, 24.92], [-13.88, 4.75, 23.57], [-15.35, 1.77, 23.69], [-12.16, 2.87, 23.45], [-11.32, 5.84, 23.41], [-10.2, 3.86, 22.6], [-13.21, 0.85, 22.55], [-15.29, 6.04, 21.84], [-14.04, 2.83, 21.78], [-11.17, 1.78, 21.36], [-12.08, 4.46, 21.15], [-9.43, 4.25, 20.18], [-13.49, 0.32, 20.21], [-2.44, 4.77, 33.05], [-3.59, 1.75, 33.04], [-0.66, 2.91, 32.76], [-16.96, 5.93, 32.77], [-16.09, 3.87, 31.96], [-1.52, 0.85, 31.97], [-3.48, 5.92, 31.07], [-2.53, 2.91, 31.07], [-16.81, 1.75, 30.88], [-0.81, 4.77, 30.88], [-16.07, 3.99, 29.63], [-1.56, 0.97, 29.63], [-3.68, 0.15, 28.35], [-2.34, 3.18, 28.36], [-17.01, 2.02, 28.17], [-0.6, 5.04, 28.17], [-16.06, 4.05, 27.27], [-1.56, 1.03, 27.27], [-2.52, 5.03, 26.37], [-3.5, 2.02, 26.37], [-0.77, 3.17, 26.18], [-16.84, 0.16, 26.18], [-1.58, 0.98, 24.92], [-16.02, 4.03, 24.91], [-2.25, 4.74, 23.68], [-3.77, 1.75, 23.71], [-0.55, 2.88, 23.45], [-17.1, 5.9, 23.46], [-16.04, 3.89, 22.55], [-1.61, 0.86, 22.54], [-3.63, 5.97, 21.98], [-2.44, 2.89, 21.86], [-16.99, 1.81, 21.37], [-0.67, 4.78, 21.3], [-15.33, 4.2, 20.17], [-2.13, 0.74, 20.07]], "relaxed_positions_A": [[-10.88, 4.52, 7.27], [-13.06, 5.58, 7.98], [-10.88, 3.2, 9.68], [-8.71, 1.37, 9.72], [-8.7, 0.0, 11.91], [-10.87, 4.7, 12.03], [-8.72, 1.61, 13.89], [-10.83, 3.05, 14.01], [-13.07, 0.18, 15.92], [-10.95, 4.41, 16.25], [-12.12, 4.43, 18.94], [-12.82, 1.91, 18.22], [-6.53, 4.52, 7.27], [-8.71, 5.58, 7.98], [-6.53, 3.2, 9.68], [-4.36, 1.37, 9.72], [-4.35, 0.0, 11.91], [-6.52, 4.7, 12.03], [-4.36, 1.64, 13.83], [-6.55, 2.95, 13.92], [-8.58, 0.13, 16.33], [-6.46, 4.18, 16.22], [-7.34, 4.39, 19.05], [-8.82, 2.28, 18.52], [-2.19, 4.52, 7.27], [-4.36, 5.58, 7.98], [-2.18, 3.2, 9.68], [-0.01, 1.37, 9.72], [-17.4, 0.0, 11.91], [-2.17, 4.7, 12.03], [-0.07, 1.57, 13.96], [-2.19, 2.98, 13.93], [-4.43, 0.17, 16.26], [-2.26, 4.32, 16.19], [-1.47, 4.74, 18.86], [-4.16, 2.07, 18.83], [-15.23, 4.52, 7.27], [-0.01, 5.58, 7.98], [-15.23, 3.2, 9.68], [-13.06, 1.37, 9.72], [-13.05, 0.0, 11.91], [-15.22, 4.7, 12.03], [-13.03, 1.79, 13.7], [-15.31, 2.88, 13.82], [-0.14, 0.25, 16.55], [-15.3, 4.51, 15.84], [-14.69, 3.6, 18.09], [0.24, 2.76, 18.73], [-8.21, 4.73, 33.09], [-9.36, 1.71, 33.09], [-6.43, 2.87, 32.8], [-5.33, 5.89, 32.81], [-4.47, 3.83, 32.01], [-7.3, 0.81, 32.01], [-9.26, 5.88, 31.12], [-8.31, 2.87, 31.12], [-5.19, 1.71, 30.92], [-6.58, 4.73, 30.93], [-4.44, 3.95, 29.67], [-7.33, 0.93, 29.67], [-9.45, 0.11, 28.4], [-8.12, 3.14, 28.41], [-5.39, 1.98, 28.22], [-6.38, 5.0, 28.21], [-4.44, 4.01, 27.31], [-7.33, 0.99, 27.32], [-8.29, 4.99, 26.41], [-9.27, 1.98, 26.41], [-6.55, 3.13, 26.23], [-5.22, 0.12, 26.23], [-7.35, 0.93, 24.95], [-4.42, 3.98, 24.97], [-8.07, 4.74, 23.64], [-9.47, 1.73, 23.69], [-6.33, 2.85, 23.5], [-5.48, 5.86, 23.49], [-4.4, 3.85, 22.63], [-7.35, 0.84, 22.52], [-9.4, 5.97, 21.85], [-8.17, 2.91, 21.81], [-5.29, 1.8, 21.39], [-6.35, 4.67, 21.37], [-3.66, 4.26, 20.22], [-7.68, 0.5, 20.09], [-14.01, 4.73, 33.09], [-15.16, 1.71, 33.09], [-12.23, 2.87, 32.8], [-11.13, 5.89, 32.81], [-10.27, 3.83, 32.01], [-13.1, 0.81, 32.01], [-15.06, 5.88, 31.12], [-14.11, 2.87, 31.12], [-10.99, 1.71, 30.92], [-12.38, 4.73, 30.93], [-10.24, 3.95, 29.67], [-13.13, 0.93, 29.67], [-15.25, 0.11, 28.4], [-13.91, 3.14, 28.41], [-11.19, 1.98, 28.22], [-12.18, 5.0, 28.21], [-10.24, 4.01, 27.31], [-13.13, 0.99, 27.32], [-14.09, 4.99, 26.41], [-15.07, 1.98, 26.41], [-12.35, 3.13, 26.23], [-11.02, 0.12, 26.23], [-13.16, 0.9, 24.95], [-10.2, 3.97, 24.96], [-13.9, 4.74, 23.63], [-15.31, 1.75, 23.72], [-12.13, 2.82, 23.53], [-11.24, 5.84, 23.48], [-10.18, 3.82, 22.59], [-13.17, 0.78, 22.55], [-15.27, 6.08, 21.84], [-13.96, 2.84, 21.88], [-11.14, 1.72, 21.48], [-12.15, 4.56, 21.44], [-9.83, 4.25, 20.08], [-13.45, 0.26, 20.1], [-2.41, 4.73, 33.09], [-3.56, 1.71, 33.09], [-0.63, 2.87, 32.8], [-16.93, 5.89, 32.81], [-16.07, 3.83, 32.01], [-1.5, 0.81, 32.01], [-3.46, 5.88, 31.12], [-2.51, 2.87, 31.12], [-16.79, 1.71, 30.92], [-0.78, 4.73, 30.93], [-16.04, 3.95, 29.67], [-1.53, 0.93, 29.67], [-3.65, 0.11, 28.4], [-2.32, 3.14, 28.41], [-16.99, 1.98, 28.22], [-0.58, 5.0, 28.21], [-16.04, 4.01, 27.31], [-1.53, 0.99, 27.32], [-2.49, 4.99, 26.41], [-3.48, 1.98, 26.41], [-0.75, 3.13, 26.23], [-16.81, 0.12, 26.23], [-1.55, 0.95, 24.96], [-16.02, 3.99, 24.96], [-2.26, 4.74, 23.72], [-3.72, 1.75, 23.74], [-0.52, 2.86, 23.49], [-17.05, 5.89, 23.49], [-16.01, 3.88, 22.58], [-1.57, 0.84, 22.56], [-3.63, 5.99, 21.99], [-2.38, 2.91, 21.92], [-16.98, 1.81, 21.35], [-0.65, 4.77, 21.36], [-15.38, 4.18, 20.26], [-2.12, 0.68, 20.1]], "largest_force_eV_per_A": 0.05}, "notes_on_the_results": {"warnings": ["Cu₂SnTe₃ has few states at its Fermi level, which its faces, strain or doping can therefore move, and it's calculated without spin–orbit coupling.", "The joined cell has rearranged, moving an atom of Cu in Cu₂SnTe₃ by 2.0 Å, and another search could end elsewhere.", "The crystals have begun to react or mix, and the values include that. These atoms have lost at least half of their shortest bonds to their own crystal, and are bonded to the other: 1 Te of Cu₂SnTe₃ (from Cu to Al)."]}, "run_times": ["structure search with the learned potential PET-MAD and D3 (156 atoms): 346 s on 16 vCPUs (AMD EPYC).", "r²SCAN+rVV10 relaxation of a slab in our DFT code, 7 runs (48 to 156 atoms): 69 to 902 s each on 16 vCPUs (AMD EPYC).", "r²SCAN+rVV10 single point of a slab in our DFT code, 3 runs (156 atoms): 400 to 628 s each on 60 vCPUs (Intel Xeon).", "r²SCAN+rVV10 single point of a slab in our DFT code, 4 runs (48 to 108 atoms): 210 to 320 s each on 16 vCPUs (AMD EPYC)."]}